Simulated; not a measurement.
{"material": "amorphous Al₂Zn₂O₅ on monolayer MoS₂", "family": "amorphous insulators on monolayer channels", "design": {"channel": "MoS2", "host": "Zn", "guest": "Al", "share": 0.5, "nitrogen": 0}, "what": "one periodic stack of amorphous Al₂Zn₂O₅ and monolayer MoS₂, with two interfaces", "formula": "Al32Mo12Zn32H8O84S24", "method": "A stack is periodic, with one perfect trigonal prismatic sheet of 12 formula units between the two faces of a film of the insulator. The film was melted and quenched alone by the learned potential PET-MAD, with every mass set to 25 u, and four hydrogens on each face, which extra anions balance (two H₂O in an oxide). Restraints kept it within 21 Å, the anions apart, and each hydrogen on an anion near its face. That potential, with D3's dispersion, laid the sheet on the film and set the stack's height. Then r²SCAN+rVV10 relaxed its atoms for up to about eight steps at Γ, and r²SCAN at one other k-point lined up the sheet and the film's middle by the potentials at their atoms. The insulator's edges are medians over 6 cells of the glass alone, which PET-MAD quenched and r²SCAN relaxed. They are from PBE0 with 1/ε∞ of exact exchange, in one snapshot of PET-MAD's zero-point and 300 K vibrations. The sheet is cut from the 2H crystal, as r²SCAN+rVV10 relaxes that. Its edges are the free sheet's in HSE06, each moved as spin–orbit coupling moves r²SCAN's. The code is our DFT code, but for the crystal, the spin–orbit shifts and the glass's ε∞, which are VASP's.", "check_against_measurements": {"summary": "This method failed its check, against 20 barriers for holes by photoemission on MoS₂ and WS₂ of one or more layers. A change of insulator was 1.31 eV off (root mean square), where 0.5 was allowed and predicting no change gives 1.28. The values were 1.0 eV off, and the worst, one each of TiO₂ and ZnO, 2.5 eV. Three changes of channel on silica were 0.95 eV off, against 0.57. Six conduction edges by internal photoemission were from 0.4 eV too low to 1.4 eV too high. These figures are from before hydrogen was tethered to the anions in the melt. The channel's gap, which the barrier for electrons subtracts, is unchecked, as are the density, the permittivity and the bonds.", "properties": {}}, "caveats": ["The barriers rest on the dipoles of the film's faces, which the potential and the assumed amount of hydrogen set, and the standard errors leave that out. The potential feels no long-range field, and nothing keeps a film unpolarised. So a stack's barriers are for the film's middle, between faces whose own can differ by 2 eV. An insulator that is grown on a sheet may meet it quite differently, and its screening of the sheet's gap isn't included.", "A stack has a gap if r²SCAN gives it over 0.3 eV at its one k-point. The others are averaged in, and the mean is unsound if they are the majority.", "By our own rule, a cell is partly crystallised if its cations' strongest Bragg peak is over half a perfect crystal's. Glassy ones have 0.15 to 0.4 of it, and some lie between.", "The hybrid's gaps of these glasses can miss those of real films by about 2 eV either way. Silica's is 9.9 eV against a measured 8.9 (Afanas'ev and Stesmans, 2000).", "The quick quench leaves defects in some films, such as molecules of water, or silicon with under four anions."], "against_photoemission": "This very pair wasn't compared. In the check's Al₂O₃ on monolayer MoS₂, the insulator's conduction edge over the channel's valence edge is 0.31 eV above one group's measured value, and the barrier for holes is 0.61 eV below one group's measured value. In the check's Al₂O₃ on multilayer MoS₂, the barrier for holes is within 0.1 eV of the median of 2 series of measurements (whose values span 0.0 eV). In the check's Al₀.₅₇Hf₀.₄₃O₁.₇₂ on multilayer MoS₂, the barrier for holes is 0.18 eV below one group's measured value. In the check's Al₀.₇₁Hf₀.₂₉O₁.₆₅ on multilayer MoS₂, the barrier for holes is 0.25 eV below one group's measured value. In the check's ZnO on multilayer MoS₂, the barrier for holes is 2.50 eV below one group's measured value. This design may miss by another amount.", "this_stack": {"electron_barrier_ev": 1.57, "hole_barrier_ev": 1.64, "r2scan_gap_at_one_k_point_ev": 1.584}, "mean_of_all_stacks": {"electron_barrier_ev": 1.487, "hole_barrier_ev": 1.724, "percent_with_a_gap": 100.0}, "partly_crystallised": false, "strongest_bragg_peak_of_the_cations": 0.207, "closest_pair_across_without_hydrogen": {"atoms": "S–O", "angstrom": 2.9}, "hydrogens_on_no_anion": 0, "oxygens_with_two_or_more_hydrogens": 0, "quench_ps": 15.6, "structure_from_learned_potential": {"lattice_angstrom": [[11.0, 0.0, 0.0], [-5.5, 9.526, 0.0], [0.0, 0.0, 26.375]], "sites_fractional": [["Mo", 0.1942, 0.6944, 0.0516], ["S", 0.8609, 0.3594, 0.992], ["S", 0.8593, 0.3605, 0.1101], ["Mo", 0.3604, 0.0268, 0.0516], ["S", 0.0283, 0.6945, 0.9919], ["S", 0.027, 0.6929, 0.1097], ["Mo", 0.1936, 0.193, 0.0523], ["S", 0.8613, 0.8614, 0.9918], ["S", 0.8595, 0.8605, 0.1096], ["Mo", 0.3613, 0.5288, 0.0527], ["S", 0.0273, 0.1929, 0.9933], ["S", 0.0258, 0.193, 0.1106], ["Mo", 0.5275, 0.8609, 0.0516], ["S", 0.1947, 0.5278, 0.9936], ["S", 0.1928, 0.5275, 0.111], ["Mo", 0.5278, 0.3603, 0.0515], ["S", 0.194, 0.0275, 0.993], ["S", 0.1936, 0.026, 0.1107], ["Mo", 0.6948, 0.6937, 0.0502], ["S", 0.3594, 0.3627, 0.9945], ["S", 0.3617, 0.3611, 0.1112], ["Mo", 0.8594, 0.0265, 0.0512], ["S", 0.526, 0.6939, 0.9924], ["S", 0.5314, 0.6954, 0.11], ["Mo", 0.6936, 0.1933, 0.0511], ["S", 0.3605, 0.8605, 0.9925], ["S", 0.3606, 0.8608, 0.1107], ["Mo", 0.8608, 0.5266, 0.0504], ["S", 0.5265, 0.1931, 0.9926], ["S", 0.5277, 0.1937, 0.1102], ["Mo", 0.0272, 0.8602, 0.0512], ["S", 0.6933, 0.5258, 0.9915], ["S", 0.6956, 0.5278, 0.1093], ["Mo", 0.0264, 0.3601, 0.0518], ["S", 0.6935, 0.0267, 0.9923], ["S", 0.6939, 0.0279, 0.1103], ["Al", 0.0144, 0.4937, 0.316], ["O", 0.261, 0.843, 0.4064], ["O", 0.8836, 0.6793, 0.5351], ["O", 0.1045, 0.8061, 0.6813], ["Zn", 0.2225, 0.2291, 0.4236], ["O", 0.2992, 0.4385, 0.7166], ["O", 0.966, 0.7866, 0.3185], ["O", 0.4675, 0.7584, 0.8086], ["Zn", 0.367, 0.6787, 0.8713], ["O", 0.2689, 0.4026, 0.3907], ["Al", 0.4916, 0.9943, 0.5293], ["Al", 0.5354, 0.3361, 0.6408], ["Al", 0.2962, 0.3613, 0.8725], ["O", 0.1253, 0.6987, 0.5882], ["O", 0.0959, 0.0304, 0.3996], ["Al", 0.0024, 0.8578, 0.6439], ["O", 0.3315, 0.2312, 0.8944], ["O", 0.6307, 0.5387, 0.2241], ["O", 0.1357, 0.364, 0.8904], ["Al", 0.739, 0.896, 0.5387], ["O", 0.1425, 0.6985, 0.2702], ["Zn", 0.6825, 0.4396, 0.2737], ["O", 0.3897, 0.4716, 0.4898], ["Al", 0.914, 0.6638, 0.4713], ["O", 0.5441, 0.6211, 0.4014], ["Zn", 0.9508, 0.2195, 0.3154], ["O", 0.1102, 0.9426, 0.5925], ["Al", 0.1136, 0.8561, 0.7457], ["O", 0.0976, 0.927, 0.4927], ["Zn", 0.671, 0.2258, 0.3307], ["Al", 0.09, 0.4834, 0.8563], ["O", 0.9298, 0.7841, 0.759], ["O", 0.2175, 0.2161, 0.3136], ["O", 0.889, 0.3368, 0.351], ["O", 0.0515, 0.4471, 0.4411], ["O", 0.3329, 0.5731, 0.6102], ["O", 0.6302, 0.4476, 0.5834], ["O", 0.1206, 0.2715, 0.6318], ["Zn", 0.7887, 0.7537, 0.7077], ["Al", 0.2781, 0.4212, 0.6484], ["Al", 0.0182, 0.3023, 0.4802], ["O", 0.7338, 0.7726, 0.828], ["O", 0.0993, 0.3857, 0.5388], ["Zn", 0.245, 0.9868, 0.4402], ["Al", 0.688, 0.3263, 0.5597], ["O", 0.8821, 0.7732, 0.4292], ["Zn", 0.4556, 0.8726, 0.6873], ["O", 0.5182, 0.2128, 0.8038], ["O", 0.3271, 0.6642, 0.4399], ["O", 0.185, 0.6583, 0.8809], ["Zn", 0.2726, 0.6842, 0.2352], ["Zn", 0.4433, 0.8616, 0.4165], ["O", 0.3742, 0.192, 0.4394], ["Zn", 0.0033, 0.1633, 0.6906], ["Al", 0.1212, 0.8217, 0.542], ["O", 0.9164, 0.4006, 0.8434], ["O", 0.5857, 0.1392, 0.5679], ["O", 0.089, 0.6864, 0.4863], ["O", 0.2394, 0.0419, 0.7469], ["O", 0.8422, 0.1819, 0.6587], ["O", 0.2206, 0.9909, 0.3099], ["Zn", 0.8818, 0.2662, 0.793], ["O", 0.7201, 0.0951, 0.2957], ["O", 0.1965, 0.5046, 0.8027], ["O", 0.6653, 0.2541, 0.4006], ["O", 0.7077, 0.0754, 0.796], ["Al", 0.4829, 0.485, 0.7136], ["O", 0.0804, 0.6175, 0.3656], ["Al", 0.8559, 0.3615, 0.4178], ["Al", 0.9882, 0.9693, 0.4562], ["O", 0.4112, 0.6819, 0.2048], ["O", 0.7704, 0.5209, 0.8155], ["Al", 0.3905, 0.1298, 0.7092], ["Zn", 0.5338, 0.6998, 0.6271], ["Al", 0.5415, 0.2101, 0.4469], ["O", 0.9346, 0.0428, 0.3214], ["O", 0.5537, 0.2433, 0.282], ["O", 0.4214, 0.5127, 0.3016], ["Zn", 0.6725, 0.8977, 0.8098], ["O", 0.7406, 0.3145, 0.7516], ["Zn", 0.4396, 0.3353, 0.5115], ["O", 0.5935, 0.6665, 0.6949], ["Al", 0.2916, 0.0711, 0.5853], ["O", 0.5012, 0.036, 0.4637], ["Al", 0.5745, 0.5907, 0.3386], ["Al", 0.2536, 0.3884, 0.3234], ["Zn", 0.1755, 0.8151, 0.3384], ["Zn", 0.6471, 0.1145, 0.6342], ["O", 0.6839, 0.7606, 0.3092], ["O", 0.274, 0.9675, 0.8646], ["O", 0.0669, 0.1687, 0.4757], ["Al", 0.3801, 0.5409, 0.4313], ["O", 0.5505, 0.4966, 0.7752], ["O", 0.8649, 0.3813, 0.5602], ["Zn", 0.8605, 0.6359, 0.37], ["O", 0.8516, 0.5193, 0.431], ["Zn", 0.3025, 0.5032, 0.5443], ["Zn", 0.3178, 0.1379, 0.8199], ["O", 0.8124, 0.9247, 0.4767], ["O", 0.5938, 0.9138, 0.523], ["O", 0.3184, 0.9487, 0.5478], ["Zn", 0.732, 0.9466, 0.3341], ["O", 0.3855, 0.1447, 0.6418], ["Zn", 0.8016, 0.9878, 0.6373], ["Zn", 0.37, 0.1741, 0.299], ["Zn", 0.2882, 0.6872, 0.7666], ["O", 0.4962, 0.0488, 0.719], ["Al", 0.1916, 0.362, 0.7701], ["O", 0.4197, 0.5377, 0.8812], ["Zn", 0.7019, 0.0391, 0.4579], ["Al", 0.7534, 0.6324, 0.5817], ["Zn", 0.5449, 0.6161, 0.8247], ["O", 0.1156, 0.4112, 0.2984], ["Al", 0.0868, 0.0267, 0.3314], ["O", 0.5985, 0.9091, 0.6406], ["Al", 0.6069, 0.1399, 0.7707], ["O", 0.5114, 0.3201, 0.7135], ["O", 0.6058, 0.3221, 0.4992], ["Al", 0.6265, 0.3858, 0.7769], ["O", 0.844, 0.699, 0.639], ["Zn", 0.0879, 0.1555, 0.5597], ["Al", 0.1491, 0.7869, 0.853], ["O", 0.6345, 0.9149, 0.3981], ["O", 0.679, 0.5173, 0.3398], ["O", 0.9366, 0.9571, 0.6768], ["O", 0.6788, 0.3056, 0.6424], ["O", 0.4407, 0.4259, 0.6464], ["Al", 0.154, 0.637, 0.4287], ["O", 0.2619, 0.2886, 0.8113], ["Zn", 0.7034, 0.7808, 0.4268], ["Al", 0.1349, 0.6684, 0.6541], ["O", 0.2852, 0.7124, 0.6934], ["Zn", 0.0358, 0.5389, 0.5417], ["O", 0.1772, 0.776, 0.7873], ["O", 0.0217, 0.4876, 0.6625], ["O", 0.8847, 0.0303, 0.5708], ["Zn", 0.9739, 0.3318, 0.6086], ["O", 0.6694, 0.733, 0.5709], ["Al", 0.8555, 0.7138, 0.8199], ["O", 0.8881, 0.5106, 0.2771], ["O", 0.9842, 0.7578, 0.8639], ["Zn", 0.4944, 0.5916, 0.2322], ["O", 0.841, 0.2264, 0.4623], ["O", 0.9111, 0.7278, 0.2104], ["O", 0.0183, 0.2446, 0.7546], ["Zn", 0.8391, 0.3688, 0.6873], ["Al", 0.9775, 0.694, 0.2646], ["O", 0.2879, 0.21, 0.5551], ["H", 0.7193, 0.6127, 0.2101], ["H", 0.7766, 0.7723, 0.3022], ["H", 0.6804, 0.0727, 0.2622], ["H", 0.9462, 0.8209, 0.1975], ["H", 0.0738, 0.3024, 0.9166], ["H", 0.4059, 0.2488, 0.9175], ["H", 0.267, 0.0032, 0.8972], ["H", 0.8325, 0.4839, 0.8287]]}, "structure_after_r2scan": {"lattice_angstrom": [[11.0, 0.0, 0.0], [-5.5, 9.526, 0.0], [0.0, 0.0, 26.375]], "sites_fractional": [["Mo", 0.2658, 0.7193, 0.0567], ["S", 0.9325, 0.3858, 0.9968], ["S", 0.9332, 0.3866, 0.1153], ["Mo", 0.4331, 0.0525, 0.0569], ["S", 0.1003, 0.7207, 0.9972], ["S", 0.0989, 0.7187, 0.1159], ["Mo", 0.2665, 0.2194, 0.0569], ["S", 0.933, 0.8859, 0.997], ["S", 0.9323, 0.8871, 0.1149], ["Mo", 0.433, 0.5536, 0.0571], ["S", 0.0998, 0.2183, 0.9976], ["S", 0.0991, 0.2197, 0.1156], ["Mo", 0.5995, 0.8854, 0.0569], ["S", 0.2672, 0.554, 0.9973], ["S", 0.2643, 0.5513, 0.1155], ["Mo", 0.6003, 0.3862, 0.0568], ["S", 0.2666, 0.0522, 0.998], ["S", 0.2662, 0.0525, 0.1162], ["Mo", 0.766, 0.7188, 0.0561], ["S", 0.4342, 0.3878, 0.9986], ["S", 0.4331, 0.3862, 0.1163], ["Mo", 0.9322, 0.0527, 0.0563], ["S", 0.5988, 0.7192, 0.9973], ["S", 0.6007, 0.7191, 0.116], ["Mo", 0.766, 0.2193, 0.0564], ["S", 0.4329, 0.8856, 0.9975], ["S", 0.4327, 0.8855, 0.1161], ["Mo", 0.9333, 0.5531, 0.0559], ["S", 0.5989, 0.2191, 0.9974], ["S", 0.6002, 0.2195, 0.1161], ["Mo", 0.0995, 0.8859, 0.0567], ["S", 0.7658, 0.5522, 0.9967], ["S", 0.7674, 0.5525, 0.115], ["Mo", 0.0993, 0.3861, 0.056], ["S", 0.7652, 0.0521, 0.9972], ["S", 0.7663, 0.0531, 0.1158], ["Al", 0.0095, 0.4695, 0.3163], ["O", 0.232, 0.8193, 0.4112], ["O", 0.83, 0.6203, 0.5264], ["O", 0.0799, 0.7998, 0.6808], ["Zn", 0.2079, 0.2218, 0.4301], ["O", 0.2799, 0.4392, 0.7164], ["O", 0.9888, 0.8027, 0.317], ["O", 0.4461, 0.7539, 0.8056], ["Zn", 0.3428, 0.6755, 0.8673], ["O", 0.2472, 0.3808, 0.3865], ["Al", 0.4789, 0.9957, 0.5251], ["Al", 0.5128, 0.3285, 0.6411], ["Al", 0.2711, 0.3615, 0.8726], ["O", 0.1037, 0.701, 0.5898], ["O", 0.0793, 0.0203, 0.4008], ["Al", 0.9837, 0.8507, 0.6393], ["O", 0.3037, 0.2338, 0.8983], ["O", 0.6247, 0.5286, 0.2213], ["O", 0.1135, 0.3677, 0.8916], ["Al", 0.7155, 0.8881, 0.5366], ["O", 0.17, 0.7576, 0.2575], ["Zn", 0.6894, 0.4415, 0.2722], ["O", 0.3593, 0.4515, 0.487], ["Al", 0.9234, 0.6872, 0.469], ["O", 0.5191, 0.6031, 0.3983], ["Zn", 0.9327, 0.1928, 0.3139], ["O", 0.0974, 0.9413, 0.5897], ["Al", 0.0896, 0.854, 0.7446], ["O", 0.0391, 0.8756, 0.4921], ["Zn", 0.6673, 0.2242, 0.3336], ["Al", 0.0663, 0.4839, 0.8561], ["O", 0.9061, 0.7788, 0.7581], ["O", 0.197, 0.1854, 0.307], ["O", 0.8807, 0.3246, 0.3517], ["O", 0.04, 0.4311, 0.4423], ["O", 0.3107, 0.5631, 0.6069], ["O", 0.5962, 0.4333, 0.5818], ["O", 0.1032, 0.2607, 0.635], ["Zn", 0.771, 0.7482, 0.7043], ["Al", 0.2579, 0.4163, 0.6478], ["Al", 0.994, 0.2842, 0.4818], ["O", 0.7108, 0.7675, 0.8281], ["O", 0.0727, 0.3454, 0.5419], ["Zn", 0.2493, 0.9971, 0.4127], ["Al", 0.6672, 0.318, 0.5599], ["O", 0.8528, 0.7642, 0.424], ["Zn", 0.4394, 0.8678, 0.6871], ["O", 0.4957, 0.2085, 0.8039], ["O", 0.3062, 0.6467, 0.4421], ["O", 0.1642, 0.6596, 0.8802], ["Zn", 0.29, 0.7146, 0.2302], ["Zn", 0.4184, 0.8417, 0.4209], ["O", 0.3676, 0.1922, 0.428], ["Zn", 0.9822, 0.1526, 0.6919], ["Al", 0.1259, 0.8233, 0.5392], ["O", 0.8925, 0.3962, 0.8438], ["O", 0.5677, 0.1324, 0.5671], ["O", 0.0838, 0.6769, 0.4919], ["O", 0.2159, 0.0398, 0.7457], ["O", 0.8234, 0.1756, 0.6587], ["O", 0.2469, 0.9951, 0.3328], ["Zn", 0.8595, 0.2624, 0.7929], ["O", 0.709, 0.0857, 0.2982], ["O", 0.1731, 0.5028, 0.8027], ["O", 0.6663, 0.2825, 0.4013], ["O", 0.6863, 0.0708, 0.7968], ["Al", 0.463, 0.4828, 0.7128], ["O", 0.1228, 0.6042, 0.3559], ["Al", 0.8545, 0.3648, 0.4176], ["Al", 0.9652, 0.9581, 0.4553], ["O", 0.424, 0.6921, 0.2054], ["O", 0.7479, 0.5162, 0.8145], ["Al", 0.3689, 0.1232, 0.7086], ["Zn", 0.5114, 0.6919, 0.624], ["Al", 0.5308, 0.2141, 0.4447], ["O", 0.915, 0.016, 0.3232], ["O", 0.5543, 0.2463, 0.284], ["O", 0.4043, 0.4805, 0.2984], ["Zn", 0.6513, 0.8926, 0.8087], ["O", 0.7183, 0.3075, 0.7511], ["Zn", 0.4383, 0.3506, 0.5187], ["O", 0.5759, 0.662, 0.6925], ["Al", 0.2762, 0.071, 0.5837], ["O", 0.4926, 0.038, 0.459], ["Al", 0.5545, 0.5747, 0.3364], ["Al", 0.2335, 0.3581, 0.3196], ["Zn", 0.1921, 0.7989, 0.3352], ["Zn", 0.6318, 0.1104, 0.6325], ["O", 0.6411, 0.7425, 0.3015], ["O", 0.25, 0.9701, 0.8636], ["O", 0.0417, 0.1495, 0.4748], ["Al", 0.3527, 0.5215, 0.4279], ["O", 0.5279, 0.4909, 0.7744], ["O", 0.8424, 0.3626, 0.5602], ["Zn", 0.859, 0.6531, 0.366], ["O", 0.9073, 0.5563, 0.4206], ["Zn", 0.2691, 0.4917, 0.5403], ["Zn", 0.2949, 0.1381, 0.818], ["O", 0.7876, 0.9133, 0.4747], ["O", 0.5702, 0.9051, 0.5202], ["O", 0.3077, 0.9538, 0.5441], ["Zn", 0.7134, 0.9279, 0.335], ["O", 0.3664, 0.1389, 0.6411], ["Zn", 0.7822, 0.9812, 0.636], ["Zn", 0.3703, 0.1748, 0.3041], ["Zn", 0.2646, 0.6849, 0.7651], ["O", 0.472, 0.0407, 0.7198], ["Al", 0.1702, 0.3613, 0.7693], ["O", 0.3973, 0.5375, 0.8808], ["Zn", 0.6854, 0.0305, 0.4536], ["Al", 0.7252, 0.6185, 0.5764], ["Zn", 0.5228, 0.6103, 0.8238], ["O", 0.0932, 0.3755, 0.293], ["Al", 0.0737, 0.0016, 0.3327], ["O", 0.5784, 0.9023, 0.6392], ["Al", 0.5839, 0.1337, 0.7711], ["O", 0.4906, 0.3132, 0.7133], ["O", 0.5878, 0.3162, 0.4991], ["Al", 0.6045, 0.3803, 0.7759], ["O", 0.8246, 0.693, 0.6319], ["Zn", 0.0699, 0.1562, 0.5609], ["Al", 0.1275, 0.788, 0.8522], ["O", 0.608, 0.8979, 0.3967], ["O", 0.6841, 0.5318, 0.3346], ["O", 0.917, 0.9474, 0.6746], ["O", 0.6599, 0.303, 0.6406], ["O", 0.4195, 0.4198, 0.647], ["Al", 0.1299, 0.6207, 0.4286], ["O", 0.2383, 0.2872, 0.8117], ["Zn", 0.6736, 0.7634, 0.4272], ["Al", 0.1139, 0.6644, 0.6546], ["O", 0.2657, 0.7087, 0.6924], ["Zn", 0.9741, 0.5446, 0.547], ["O", 0.1561, 0.7766, 0.7866], ["O", 0.0008, 0.483, 0.661], ["O", 0.8616, 0.0188, 0.5694], ["Zn", 0.9609, 0.3258, 0.6079], ["O", 0.6437, 0.7208, 0.5663], ["Al", 0.8324, 0.709, 0.819], ["O", 0.9077, 0.5218, 0.2776], ["O", 0.9614, 0.7541, 0.8632], ["Zn", 0.489, 0.5844, 0.2334], ["O", 0.8206, 0.218, 0.4606], ["O", 0.8985, 0.7271, 0.2136], ["O", 0.9969, 0.2412, 0.7547], ["Zn", 0.8191, 0.3595, 0.6866], ["Al", 0.9905, 0.7043, 0.2629], ["O", 0.2722, 0.2074, 0.5528], ["H", 0.7138, 0.6072, 0.2093], ["H", 0.7274, 0.7542, 0.287], ["H", 0.6692, 0.0654, 0.2646], ["H", 0.93, 0.8198, 0.2006], ["H", 0.0473, 0.3011, 0.9155], ["H", 0.3826, 0.2621, 0.9205], ["H", 0.2459, 0.0087, 0.896], ["H", 0.8091, 0.479, 0.8282]]}, "definitions": "The barrier for holes is the channel's valence edge less the insulator's, and that for electrons is the insulator's conduction edge less the channel's. By our own rule, the glass's valence edge passes over one filled level for every 20 anions, which in oxides usually puts it 0.2 to 0.7 eV under the highest, and with nitrogen can put it further. Its conduction edge passes over up to as many empty levels that are spread over fewer than ten atoms.", "run_times": ["r²SCAN and HSE06 on the channel in our DFT code, 2 runs (3 to 12 atoms): 8 to 30 s each on 16 vCPUs (AMD EPYC, Intel Xeon).", "melt, quench and vibrations of the glass with PET-MAD, 6 runs (135 atoms): 1,698 to 4,208 s each on 4 vCPUs (AMD EPYC, Intel Xeon).", "r²SCAN relaxation of the glass in our DFT code, 6 runs (135 atoms): 118 to 865 s each on 16 vCPUs (AMD EPYC, Intel Xeon).", "levels of the glass in our DFT code, once with HSE06 and twice with dielectric-dependent PBE0, 6 runs (135 atoms): 339 to 530 s each on 16 vCPUs (AMD EPYC).", "melt and quench of the film with PET-MAD, 16 runs (156 atoms): 2,722 to 3,542 s each on 4 vCPUs (AMD EPYC).", "relaxation of the sheet on the film with PET-MAD and D3, 16 runs (192 atoms): 444 to 958 s each on 4 vCPUs (AMD EPYC).", "r²SCAN+rVV10 relaxation of the stack in our DFT code, 16 runs (192 atoms): 67 to 152 s each on 16 vCPUs (AMD EPYC, Intel Xeon)."]}